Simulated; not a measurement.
{"formula": "YScO3", "space_group": "Pnma", "property": "core-level shift in X-ray photoemission", "of": {"line": "Y 3d", "reference": "yttrium, in space group 194"}, "method": {"name": "r²SCAN without spin–orbit coupling, with a core electron taken out of one atom in a supercell of 80 atoms, and the valence electrons relaxed (ΔSCF). Our own script subtracts the reference crystal's result", "program": "VASP 6.6.1, with our DFT code and pydefect 0.10.1 for a charged supercell's images", "known_error": "In our tests on 16 lines of oxides with a gap, 11 shifts were 0.4 to 1.5 eV above the measured ones, by 1.1 on average, and the others, which were Ti's and those of the narrow-gap Bi₂O₂Se, were up to 0.8 below them."}, "notes": ["The hole leaves the supercell charged. The screening part includes a correction of +0.48 eV for its periodic images, with the electrons' permittivity of 4.2 to 4.4 that our DFT code gives in r²SCAN.", "Counted from the valence band's top, as the known error's measurements of such crystals are too, a shift tells as much of that top as of the atom's charge. Counted from the Fermi level, as most spectra are, the line would lie higher by up to that top's real distance from the conduction band. The top is r²SCAN's, whose error differs between kinds of state, so a small shift between two crystals with unlike tops may be the functional's.", "A positive shift is a higher binding energy than the reference's. The initial-state part is from the level's depth in the ground state, and the screening part is positive where the hole is screened less well than in the reference. Satellites, vibrations and surfaces are left out.", "The level's depth is from the crystal's own cell, and the screening part from two runs of the supercell with the same settings, with the hole and without. There the hole's atom is a species of its own, and the others may have softer PAW files.", "The reference was calculated at its measured structure.", "The remaining notes are on the crystal's structure and ground state.", "The gap in r²SCAN is typically 20 to 30% too narrow, by our tests."], "values": {"binding_energy_from_the_valence_band_top_eV": 155.02, "binding_energy_shift_eV": -0.78, "initial_state_part_eV": -3.02, "screening_part_eV": 2.25, "counted_from": "the valence band's top", "reference_counted_from": "the Fermi level"}, "structure": {"cell": {"a": 5.712, "b": 7.911, "c": 5.421}, "sites": [["Y", "4c", 0.0631, 0.25, 0.4803], ["Sc", "4a", 0, 0, 0], ["O", "4c", 0.4433, 0.25, 0.6292], ["O", "8d", 0.1939, 0.5677, 0.691]], "relaxed_in": "r²SCAN", "starting_structure": "a calculated one from the Materials Project"}, "ground_state": {"method": "r²SCAN", "program": "our DFT code", "energy_above_hull_meV_per_atom": 15, "magnetic_order": "none"}, "run_times": {"this_property": ["Our DFT code, r²SCAN DFPT permittivity and Born charges with their ground state (20 atoms, 36 k-points, further k-points of its own for the field's response): 10 s on 16 vCPUs (AMD EPYC).", "pydefect, image-charge correction: 1 s on 4 vCPUs (AMD EPYC).", "Its runs, timed or not, include those on its reference."]}}